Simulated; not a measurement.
{"formula": "SrFe2(P2O7)2", "space_group": "P-1", "property": "magnetic ordering temperature, exchange couplings and magnons", "method": {"name": "r²SCAN+U (U = 2.5 eV on Fe) fit to collinear orders' energies, with a classical Monte Carlo", "program": "The DFT code and UppASD 6.0.2", "known_error": "On oxides and fluorides with a U it was mostly too low, and came within a quarter of the measured ordering temperature for 7 of 9 in our first test but only 1 of 11 in a second, where it gave 0.1 to 2 times the measured one, and it was far too high for a ferromagnetic iodide."}, "notes": ["The couplings are from the energies of collinear orders, with the relaxed crystal held. 14 runs were made, in cells of up to 42 atoms. The k-meshes have 20 to 45 points.", "The Curie–Weiss temperature is much rougher than an ordering temperature, and can have the wrong sign where couplings compete.", "A coupling's neighbours are the number of such pairs that an atom of its first site has, on average.", "With the same couplings, quantum spins S would have mean-field and Curie–Weiss temperatures (S + 1)/S times as large as these classical ones.", "With a U the couplings and magnons may still be too strong. Classical spins order too low, which can hide that in the temperature.", "An element's sites are numbered as they come in the structure.", "The remaining notes are on the crystal's structure and ground state.", "In our tests on oxides, the gap in r²SCAN with a U missed measured ones by 0.5 eV on average, and was about as often too wide as too narrow.", "r²SCAN+U can choose the wrong magnetic order, or give one to a crystal that really has none."], "values": {"curie_temperature_K": 33, "mean_field_temperature_K": 48, "curie_weiss_temperature_K": -58, "model_keeps_the_order": true, "magnon_bandwidth_meV": 5.5, "mean_spins_with_what_they_induce_μB": {"Fe1": 5.0, "Fe2": 5.0}, "chief_couplings": [{"pair": "Fe1–Fe1", "distance_Å": 4.81, "neighbours": 2, "spins": "parallel", "J_meV": -0.23}, {"pair": "Fe2–Fe2", "distance_Å": 4.81, "neighbours": 2, "spins": "parallel", "J_meV": -1.03}, {"pair": "Fe1–Fe2", "distance_Å": 5.3, "neighbours": 2, "spins": "opposed", "J_meV": -0.31}, {"pair": "Fe1–Fe2", "distance_Å": 5.44, "neighbours": 2, "spins": "opposed", "J_meV": -1.54}, {"pair": "Fe1–Fe2", "distance_Å": 6.18, "neighbours": 2, "spins": "opposed", "J_meV": -2.58}, {"pair": "Fe1–Fe2", "distance_Å": 6.31, "neighbours": 2, "spins": "opposed", "J_meV": -2.41}]}, "structure": {"cell": {"a": 4.815, "b": 7.147, "c": 7.847, "alpha": 89.92, "beta": 87.62, "gamma": 72.84}, "sites": [["Sr", "1a", 0, 0, 0], ["Fe", "1b", 0, 0, 0.5], ["Fe", "1e", 0.5, 0.5, 0], ["P", "2i", 0.0362, 0.3794, 0.2446], ["P", "2i", 0.3815, 0.2307, 0.7012], ["O", "2i", 0.0895, 0.1932, 0.3444], ["O", "2i", 0.1116, 0.6473, 0.9202], ["O", "2i", 0.1793, 0.1008, 0.7077], ["O", "2i", 0.1897, 0.4473, 0.6509], ["O", "2i", 0.313, 0.4331, 0.2084], ["O", "2i", 0.3821, 0.8203, 0.4358], ["O", "2i", 0.4918, 0.2401, 0.8821]], "relaxed_in": "r²SCAN+U (U = 2.5 eV on Fe)", "starting_structure": "a measured one from the Crystallography Open Database"}, "ground_state": {"method": "r²SCAN+U", "program": "dft", "energy_above_hull_meV_per_atom": 0, "magnetic_order": "ferrimagnetic"}, "notes_on_the_results": {"notes": ["They are fitted to E = −Σ J e·e over pairs of unit vectors, so a positive J favours parallel spins. There are 7 couplings, out to 7.1 Å, which take in those of longer bonds. Of the couplings, 1 is too small to tell from none, and taken as none. The fit misses the energies by 0.06 meV per spin, where those energies span 14 meV per spin.", "All of one atom's couplings add up to: Fe1 +13.2, Fe2 +11.6 meV. In such a sum each counts as positive where it favours this order. In the model, parallel spins lie 14 meV per spin above this order, with the structure held.", "In the model this order is stable against every small turn, so no spiral, canting or other order lies lower.", "The magnons are from linear spin-wave theory without anisotropy, and long waves travel at 3.5 km/s in the fastest direction and 0.96 in the slowest.", "The remaining notes are on the crystal's structure and ground state.", "Its opposed Fe moments are equal, as in an antiferromagnet, and it counts as ferrimagnetic only because no symmetry relates their sites."]}, "run_times": {"this_property": ["r²SCAN+U single point, 14 runs (spin-polarised): from 10 s (21 atoms, 45 k-points) to 65 s (42 atoms, 36 k-points) on 16 vCPUs (AMD EPYC), summing to 7.2 min.", "UppASD, classical Heisenberg Monte Carlo temperature scan with the model's ground state and spin waves (2 spins and 10 couplings per cell, supercells of some thousands of spins): 18 s on 16 vCPUs (AMD EPYC).", "Together these used 2.0 vCPU-hours."]}}